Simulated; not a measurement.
{"material": "amorphous SiO₂/largely crystalline HfO₂ with an oxide layer of 50% Bi and 50% Ca", "family": "dipole layers between amorphous silica and largely crystalline hafnia", "design": {"dopant": "Ca", "codopant": "Bi", "share": 50}, "added_cations_1e14_per_cm2": {"Bi": 3.63, "Ca": 3.63}, "method": "Learned potentials made this structure. NEP89 quenched the two films, and PET-MAD relaxed them, and then, with every mass set to 25 u, melted the middle of the stack at 5000 K, held it at 3200 K for 4.5 ps, cooled it to 1400 K in 9 ps and then to 100 K, and relaxed it. r²SCAN at 500 eV (PAW, Γ point, dipole correction) then relaxed it for up to 12 steps, towards 0.12 eV/Å. Atoms tagged 0 stayed where the potentials put them, and those tagged 2 moved as one body. The undoped stacks' and crystalline oxides' values were calculated beforehand in the DFT code, with the same PAW files. A threshold shift is the vacuum step of a blank, which is the same stack with a layer of HfO₂, less this stack's.", "check_against_measurements": "This method missed its check: for six elements, differences between mean shifts were 0.32 V off, where 0.25 was allowed and predicting no change gives 0.44. That supports a large change's direction, and not its size. The other quantities are unchecked. No measured shift was compared for Bi. No measured shift was compared for Ca.", "limits": "There is no silicon channel, gate metal or fixed charge, and the layer was put at the interface by hand. The potentials have no explicit long-range electrostatics. PET-MAD's energies favour large dipoles more than r²SCAN's do, so it probably exaggerates differences between layers. The slab's free faces can set its gap. The melt's height is fixed by an assumed volume for each oxide, which the added thickness mostly repeats.", "note": "This is one small glass. Its step scatters from glass to glass by 0.6 to 1.2 V, depending on the layer, so only the mean of many is a prediction. A state's shares are as the DFT code divides it among the atoms, and another division would give other shares.", "zero_of_the_shifts": "The blank only adds HfO₂ to HfO₂, which should shift nothing, yet its vacuum step lies 0.26 ± 0.05 V from that of the stack with no layer, for an unknown cause. So the zero of these shifts is unsure by about that much, and those from the blank were mostly more negative than the measured ones.", "threshold_shift_of_all_cells_V": {"mean": -0.897, "standard_error": 0.081, "cells": 127, "mean_from_the_stack_with_no_layer": -0.626}, "r2SCAN": {"vacuum_step_hafnia_less_silica_eV": 1.667, "slab_gap_eV": 1.723, "highest_filled_state_shares": {"O": 0.95, "Si": 0.0, "Hf": 0.04, "Bi": 0.0, "Ca": 0.0}, "lowest_empty_state_shares": {"O": 0.43, "Si": 0.04, "Hf": 0.0, "Bi": 0.53, "Ca": 0.0}, "threshold_shift_V": -3.084, "largest_force_left_eV_per_angstrom": 0.069, "dopants": {"Bi": {"effective_coordination_number": 2.85, "oxygen_bond_angstrom": 2.092, "share_of_its_oxygens_on_Si": 0.64, "share_of_its_oxygens_on_Hf": 0.36}, "Ca": {"effective_coordination_number": 4.67, "oxygen_bond_angstrom": 2.321, "share_of_its_oxygens_on_Si": 0.39, "share_of_its_oxygens_on_Hf": 0.67}}, "Si_O_Si_bridges": 42, "oxygens_on_one_Si": 12, "O_O_bonds": 0}, "structure_from_the_learned_potentials": {"cell_angstrom": [10.5, 10.5, 29.0], "elements": "O O O O O O Si O O O O O Si Si O O Si O O Si O O Si Si O O O Si O Si Si O O O O O Si O O O Si O O Si Si Si O Si Si Si Si Si O O Si Si O O O O O Si O O Si O O O O O O O Hf O Hf Hf O Hf Hf Hf O Hf O O O O O O O Hf Hf O Hf Hf O O O O Hf O O O Hf O O O O Hf O O O O O Hf O O O Hf Hf Hf O Hf O O O Hf Hf O O O O O O O O O O Hf Hf O O O Hf O Bi Bi Bi Ca O O O O Ca Ca O O O O O Ca Bi O", "tags": "110111010000111101000011111101010110011010100010111110011111100110000001211121212222122121212111212211212112111221112111122221221122122221211122111111111111111111", "positions_angstrom": [[5.544, 9.989, 14.876], [1.638, 7.848, 11.845], [5.738, 10.232, 6.215], [3.999, 8.554, 12.299], [8.744, 5.92, 11.791], [4.422, 0.103, 10.658], [6.43, 6.566, 7.444], [6.376, 2.05, 14.205], [1.25, 0.537, 7.328], [0.655, 1.933, 5.208], [3.642, 8.702, 6.653], [6.142, 5.999, 8.965], [4.003, 4.94, 12.262], [5.114, 6.81, 9.936], [10.068, 1.331, 8.987], [1.151, 4.927, 16.161], [0.728, 7.141, 7.844], [2.223, 1.586, 9.479], [9.621, 7.134, 5.298], [8.644, 1.46, 8.183], [10.139, 5.967, 7.602], [3.02, 0.403, 5.535], [2.798, 7.693, 13.028], [9.655, 10.183, 11.914], [5.023, 1.453, 16.459], [8.622, 0.769, 11.262], [5.241, 4.258, 13.122], [5.123, 9.356, 11.516], [0.461, 9.756, 5.103], [5.218, 1.091, 14.92], [0.999, 1.764, 8.365], [4.666, 5.741, 11.006], [2.16, 6.698, 7.192], [0.835, 7.328, 9.451], [6.473, 7.697, 14.054], [4.944, 6.432, 6.729], [1.363, 0.512, 5.712], [7.854, 2.377, 9.281], [8.161, 9.687, 14.636], [7.773, 0.113, 7.956], [3.269, 0.28, 9.491], [8.379, 9.39, 5.786], [6.75, 2.62, 11.606], [7.14, 9.61, 6.843], [4.124, 10.233, 6.593], [3.674, 7.267, 7.364], [3.26, 6.106, 13.1], [10.28, 2.947, 6.193], [6.489, 3.215, 13.084], [6.783, 9.284, 13.965], [1.274, 8.548, 10.455], [8.175, 2.272, 10.888], [3.862, 1.493, 14.118], [0.056, 8.493, 7.249], [9.87, 8.713, 5.796], [0.556, 4.08, 14.9], [0.152, 0.308, 12.958], [10.43, 9.453, 10.594], [3.093, 3.729, 11.753], [8.28, 6.327, 16.364], [9.286, 3.351, 11.459], [9.252, 5.818, 6.246], [8.962, 2.128, 6.731], [5.856, 8.158, 10.555], [9.125, 4.558, 12.575], [9.746, 4.379, 5.602], [3.961, 7.389, 8.959], [6.796, 8.162, 7.507], [7.65, 5.815, 6.651], [4.055, 0.388, 8.086], [0.745, 3.134, 7.508], [2.364, 9.455, 9.69], [5.063, 6.793, 22.367], [10.367, 4.826, 13.574], [5.14, 0.624, 18.524], [8.451, 5.773, 18.491], [5.062, 2.909, 23.84], [6.79, 8.534, 19.824], [3.313, 4.205, 23.47], [1.672, 0.591, 18.392], [1.563, 2.91, 23.843], [6.814, 9.456, 23.468], [10.313, 0.426, 22.082], [6.813, 2.955, 21.886], [8.546, 1.832, 20.283], [5.065, 8.161, 23.838], [5.063, 0.102, 23.892], [1.497, 9.542, 19.73], [3.311, 2.954, 21.886], [1.616, 5.722, 18.05], [3.313, 9.456, 23.468], [8.61, 7.034, 20.206], [6.811, 4.205, 23.47], [10.191, 3.131, 19.753], [3.507, 9.798, 18.059], [1.383, 4.332, 19.485], [3.313, 0.427, 22.079], [7.83, 4.077, 13.471], [8.561, 6.792, 22.368], [10.316, 8.206, 21.882], [1.592, 7.055, 20.204], [8.56, 9.553, 20.102], [10.313, 9.453, 23.469], [1.618, 1.895, 20.269], [3.314, 5.678, 22.081], [10.331, 6.718, 18.255], [5.066, 1.838, 20.213], [1.562, 6.791, 22.366], [1.644, 0.834, 16.446], [10.371, 1.555, 18.522], [4.946, 7.073, 20.142], [8.563, 8.16, 23.839], [8.562, 0.102, 23.897], [6.754, 3.309, 19.826], [3.109, 7.134, 18.094], [8.595, 0.979, 16.624], [10.314, 2.953, 21.888], [8.582, 0.513, 18.648], [10.3, 8.286, 19.684], [3.251, 3.277, 19.778], [6.851, 7.174, 18.375], [5.064, 1.542, 22.368], [3.314, 8.205, 21.884], [1.563, 5.351, 23.894], [5.062, 5.351, 23.895], [5.034, 5.861, 18.446], [1.563, 1.542, 22.37], [8.564, 2.911, 23.843], [9.455, 3.969, 17.892], [5.059, 6.572, 16.474], [8.559, 5.351, 23.896], [6.812, 5.678, 22.081], [5.053, 9.629, 20.007], [6.816, 8.206, 21.883], [1.562, 8.16, 23.837], [6.815, 0.43, 22.08], [1.564, 0.101, 23.896], [3.258, 8.441, 19.724], [10.312, 4.205, 23.472], [9.895, 9.44, 17.962], [4.991, 4.387, 20.009], [8.494, 4.397, 20.099], [8.565, 1.543, 22.371], [10.311, 5.678, 22.082], [6.57, 5.926, 15.222], [2.34, 2.02, 12.748], [8.188, 2.986, 16.429], [10.283, 0.475, 15.239], [6.89, 1.922, 18.379], [6.301, 9.876, 12.466], [1.892, 3.312, 14.319], [2.449, 8.249, 14.444], [8.201, 8.602, 16.632], [3.031, 2.671, 16.271], [6.686, 4.635, 18.135], [3.428, 4.532, 17.984], [10.024, 2.886, 15.259], [3.31, 1.858, 18.372], [6.815, 9.856, 18.149], [3.792, 8.48, 16.156], [8.531, 7.607, 10.677], [8.762, 8.826, 12.28]]}, "structure_after_r2SCAN": {"cell_angstrom": [10.5, 10.5, 29.0], "elements": "O O O O O O Si O O O O O Si Si O O Si O O Si O O Si Si O O O Si O Si Si O O O O O Si O O O Si O O Si Si Si O Si Si Si Si Si O O Si Si O O O O O Si O O Si O O O O O O O Hf O Hf Hf O Hf Hf Hf O Hf O O O O O O O Hf Hf O Hf Hf O O O O Hf O O O Hf O O O O Hf O O O O O Hf O O O Hf Hf Hf O Hf O O O Hf Hf O O O O O O O O O O Hf Hf O O O Hf O Bi Bi Bi Ca O O O O Ca Ca O O O O O Ca Bi O", "tags": "110111010000111101000011111101010110011010100010111110011111100110000001211121212222122121212111212211212112111221112111122221221122122221211122111111111111111111", "positions_angstrom": [[4.97, 10.186, 14.797], [1.423, 7.907, 11.815], [5.738, 10.232, 6.215], [3.79, 8.551, 12.158], [8.129, 5.955, 11.651], [4.382, 0.08, 10.586], [6.43, 6.566, 7.444], [5.819, 2.116, 14.148], [1.25, 0.537, 7.328], [0.655, 1.933, 5.208], [3.642, 8.702, 6.653], [6.142, 5.999, 8.965], [3.592, 4.989, 12.137], [5.063, 6.757, 9.947], [10.064, 1.344, 8.978], [0.43, 5.222, 16.165], [0.728, 7.141, 7.844], [2.223, 1.623, 9.448], [9.621, 7.134, 5.298], [8.644, 1.46, 8.183], [10.139, 5.967, 7.602], [3.02, 0.403, 5.535], [2.586, 7.774, 12.978], [9.448, 10.256, 11.938], [4.246, 1.645, 16.358], [8.418, 0.8, 11.198], [4.723, 4.142, 12.944], [4.975, 9.346, 11.494], [0.461, 9.756, 5.103], [4.561, 1.272, 14.841], [0.999, 1.764, 8.365], [4.442, 5.696, 10.918], [2.16, 6.698, 7.192], [0.758, 7.405, 9.43], [5.959, 7.89, 14.125], [4.944, 6.432, 6.729], [1.363, 0.512, 5.712], [7.796, 2.39, 9.233], [7.657, 9.86, 14.699], [7.773, 0.113, 7.956], [3.219, 0.286, 9.471], [8.379, 9.39, 5.786], [6.438, 2.565, 11.534], [7.14, 9.61, 6.843], [4.124, 10.233, 6.593], [3.674, 7.267, 7.364], [3.049, 6.201, 13.054], [10.28, 2.947, 6.193], [6.03, 3.207, 12.978], [6.282, 9.466, 14.04], [1.12, 8.643, 10.441], [7.91, 2.298, 10.878], [3.256, 1.634, 13.937], [0.056, 8.493, 7.249], [9.87, 8.713, 5.796], [-0.098, 4.351, 14.909], [-0.213, 0.456, 13.07], [10.327, 9.603, 10.638], [2.485, 3.968, 11.627], [7.467, 6.484, 16.36], [8.922, 3.43, 11.518], [9.252, 5.818, 6.246], [8.962, 2.128, 6.731], [5.802, 8.099, 10.619], [8.587, 4.686, 12.554], [9.746, 4.379, 5.602], [3.961, 7.389, 8.959], [6.796, 8.162, 7.507], [7.65, 5.815, 6.651], [4.055, 0.388, 8.086], [0.745, 3.134, 7.508], [2.249, 9.51, 9.666], [4.223, 7.17, 22.359], [9.769, 5.112, 13.557], [4.334, 0.95, 18.534], [7.643, 6.074, 18.526], [4.222, 3.286, 23.832], [5.972, 8.867, 19.816], [2.473, 4.582, 23.462], [0.894, 0.96, 18.427], [0.723, 3.286, 23.834], [5.974, 9.833, 23.46], [9.473, 0.803, 22.074], [5.973, 3.332, 21.878], [7.697, 2.183, 20.25], [4.225, 8.538, 23.83], [4.223, 0.478, 23.884], [0.665, 9.89, 19.72], [2.471, 3.331, 21.877], [0.818, 6.086, 18.109], [2.473, 9.832, 23.46], [7.785, 7.389, 20.193], [5.971, 4.582, 23.462], [9.382, 3.44, 19.756], [2.684, 10.145, 18.075], [0.562, 4.675, 19.496], [2.473, 0.804, 22.07], [7.277, 4.175, 13.392], [7.721, 7.168, 22.36], [9.476, 8.582, 21.874], [0.769, 7.391, 20.144], [7.731, 9.91, 20.087], [9.473, 9.83, 23.461], [0.813, 2.252, 20.235], [2.474, 6.055, 22.073], [9.495, 7.053, 18.222], [4.244, 2.204, 20.206], [0.722, 7.168, 22.358], [0.884, 1.219, 16.477], [9.548, 1.847, 18.536], [4.135, 7.443, 20.123], [7.723, 8.537, 23.831], [7.722, 0.479, 23.889], [5.936, 3.625, 19.818], [2.34, 7.478, 18.086], [7.798, 1.33, 16.595], [9.474, 3.33, 21.88], [7.74, 0.843, 18.618], [9.469, 8.638, 19.672], [2.454, 3.634, 19.785], [6.059, 7.488, 18.364], [4.224, 1.919, 22.359], [2.474, 8.581, 21.875], [0.723, 5.728, 23.885], [4.222, 5.728, 23.887], [4.238, 6.189, 18.465], [0.723, 1.918, 22.362], [7.724, 3.287, 23.835], [8.693, 4.28, 17.896], [4.315, 6.844, 16.456], [7.719, 5.728, 23.888], [5.972, 6.054, 22.072], [4.244, 9.995, 20.007], [5.976, 8.583, 21.874], [0.722, 8.536, 23.829], [5.975, 0.806, 22.072], [0.724, 0.477, 23.887], [2.438, 8.793, 19.725], [9.472, 4.582, 23.464], [9.052, 9.743, 17.938], [4.186, 4.752, 20.019], [7.68, 4.733, 20.095], [7.725, 1.919, 22.363], [9.471, 6.054, 22.074], [5.781, 6.102, 15.228], [1.668, 2.288, 12.73], [7.484, 3.34, 16.41], [9.544, 0.752, 15.324], [6.049, 2.241, 18.348], [6.071, 9.956, 12.463], [1.252, 3.58, 14.316], [2.196, 8.403, 14.34], [7.446, 8.763, 16.689], [2.336, 2.989, 16.294], [5.875, 4.938, 18.134], [2.618, 4.881, 18.005], [9.33, 3.179, 15.221], [2.552, 2.214, 18.363], [5.989, 10.155, 18.113], [3.135, 8.786, 16.24], [8.288, 7.721, 10.675], [8.604, 8.877, 12.299]]}, "run_times": ["melt and quench of 2 cells with the learned potential PET-MAD, 64 runs (162 atoms): 3,067 to 6,773 s each on 4 vCPUs (AMD EPYC, Intel Xeon).", "r²SCAN relaxation, 128 runs (162 atoms): 112 to 903 s each on 16 vCPUs (AMD EPYC, Intel Xeon).", "HSE06 single point, 4 runs (162 atoms): 463 to 796 s each on 16 vCPUs (AMD EPYC)."]}